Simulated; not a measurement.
{"formula": "Sr3(BO3)2", "space_group": "R-3c", "property": "relaxed structure and formation energy", "method": {"name": "r²SCAN", "program": "dft", "known_error": "On oxides and halides in our tests, it missed measured formation enthalpies by 0.07 eV per atom and volumes by 1% on average. Its competing phases and elements may have used one too. Put on one zero, their energies agreed within 0.13 meV per atom in nine of ten, but about one magnetic run in fifty ended in another state."}, "notes": ["A learned potential took the relaxation's first steps, and DFT finished it. No distortion of lower symmetry was looked for, except any that an order of spins or orbitals brings, so the crystal may be unstable against one.", "The hull is built from a list of measured and predicted phases of these elements, in the same method. Most of those were relaxed by a learned potential and then loosely by DFT, which in a few left the potential's cell as it was.", "The formation energy is relative to fcc Sr (ferromagnetic in r²SCAN, unlike the real metal; the moments lower that metal by about 8 meV per Sr atom), α-rhombohedral B and O₂ molecules.", "The gap in r²SCAN is typically 20 to 30% too narrow, by our tests."], "values": {"formation_energy_eV_per_atom": -3.097, "energy_above_hull_meV_per_atom": 0, "cohesive_energy_eV_per_atom": 6.26, "band_gap_eV": 5.19, "gap_is_direct": false, "least_direct_gap_eV": 5.21, "density_g_per_cm3": 4.26, "volume_Å3_per_atom": 13.48, "magnetic_order": "none", "dimensions_of_bonding": 3, "is_polar": false, "nearest_neighbours_Å": {"B–O": 1.39, "Sr–O": 2.5}, "neighbours": {"Sr": "8 O (6 at 2.50 to 2.57 and 2 at 2.92 Å)", "B": "3 O at 1.39 Å", "O": "1 B at 1.39 Å and 4 Sr (3 at 2.50 to 2.57 and 1 at 2.92 Å)"}, "shortest_distances_of_other_pairs_Å": {"Sr–B": 2.95, "Sr–Sr": 3.6}, "lowest_mixture_of_other_formulas": [{"formula": "Sr2B2O5", "space_group": "P2_1/c", "share_of_atoms": 0.818, "formation_energy_eV_per_atom": -3.026, "structure_is_from": "the Materials Project"}, {"formula": "SrO", "space_group": "Fm-3m", "share_of_atoms": 0.182, "formation_energy_eV_per_atom": -2.976, "structure_is_from": "the Materials Project"}], "energy_above_that_mixture_meV_per_atom": -80}, "measured": ["Measured at an unlisted temperature: a = 9.043 Å and c = 12.566 Å (Wei et al., Journal of Alloys and Compounds, 2001; COD 1100067). The relaxed volume is the same. In the measured cell, the relaxed fractional coordinates put every atom within 0.02 Å of its measured place.", "Measured: volume 13.48 Å³/atom (diffraction)."], "structure": {"cell": {"a": 9.055, "c": 12.534}, "sites": [["Sr", "18e", 0.3547, 0, 0.25], ["B", "12c", 0, 0, 0.1156], ["O", "36f", 0.01, 0.1581, 0.3857]], "relaxed_in": "r²SCAN", "before_relaxation": {"source": "a measured one from the Crystallography Open Database", "space_group": "R-3c", "cell": {"a": 9.043, "c": 12.566}, "sites": [["Sr", "18e", 0.3551, 0, 0.25], ["B", "12c", 0, 0, 0.1146], ["O", "36f", 0.0107, 0.1588, 0.3852]]}}, "notes_on_the_results": {"notes": ["Through its 8 O, Sr shares faces with 4 Sr, edges with 4 Sr and 2 B, and corners with 4 Sr and 4 B. Through its 3 O, B shares edges with 3 Sr, and corners with 6 Sr.", "Learned potentials relaxed some other structures of this formula and put them higher, and DFT didn't calculate them. The nearest is in space group Pnnm, and is estimated to lie about 60 meV per atom higher.", "The relaxed crystal is itself among the listed phases, one from the Materials Project, and the Materials Project or the COD lists a sample in its space group.", "No moments survive from a start with parallel spins.", "The band gap is indirect, from a point near k = (0, 0, 0.75) to Γ. The least direct gap lies at Γ. Here k is in the reciprocal axes of the conventional cell."]}, "run_times": {"relaxation_and_ground_state": ["r²SCAN single point, 2 runs (22 atoms): 11 s (32 k-points, spin-polarised) and 11 s (128 k-points) on 4 vCPUs (AMD EPYC).", "r²SCAN relaxation (22 atoms, 32 k-points, 5 steps): 11 s on 4 vCPUs (AMD EPYC).", "r²SCAN single point with band energies (22 atoms, 32 k-points, bands at 42 k-points): 8 s on 16 vCPUs (AMD EPYC).", "r²SCAN single point with band energies (22 atoms, 32 k-points, bands at 10 k-points): 7 s on 4 vCPUs (AMD EPYC).", "Together these used 4.8 vCPU-minutes."]}}